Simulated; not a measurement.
{"formula": "Mo3FeRh6", "space_group": "P2_1/m", "property": "magnetic ground state among collinear orders", "method": {"name": "r²SCAN", "program": "dft", "known_error": "On metals of V to Ni other than oxides and halides in our tests, it told rightly whether a magnet has a net moment or is an antiferromagnet in 82 of 96, made strong magnets' net moments 14% too large on average, and gave moments to 13 of 22 that have no magnetic order. Its competing phases and elements may have used any of our builds. Put on one zero, their energies agreed within 0.13 meV per atom in nine of ten, but about one magnetic run in fifty ended in another state."}, "notes": ["The moments are spins alone, and a site's is that within a sphere whose radius is about 0.4 of its atom's shortest bond.", "A label such as Mo1 counts that element's sites, in the structure's order.", "r²SCAN puts the magnetic metals Cr, Fe and Co too low in energy beside many of their compounds, so one that has been made can seem unstable, most of all where that element is among its competing phases.", "Plain r²SCAN's moments in the antiferromagnetic metals that we tested were about right where the measured ones are large, but 1 to 2 μB too high where those are about 2 μB or less. Plain r²SCAN also gives moments, small or large, to many metals that have no magnetic order."], "caution": "Some of these results are doubtful; see the notes after them.", "values": {"magnetic_order": "antiferromagnetic", "kind_of_order_is_decided_in_this_method": true, "net_moment_μB_per_formula_unit": 0.0, "site_moments_μB": {"Mo1": [0.13, -0.13], "Mo2": [0.13, -0.13], "Mo3": [0.17, -0.17], "Fe": [3.07, -3.07], "Rh4": [0.08, -0.08], "Rh5": [0.05, -0.05]}, "list_of_orders": [{"order": "the ground state's order (spins opposed in all of the Fe–Fe pairs at 2.69 Å, none at 6.67 Å and none at 8.63 Å)", "energy_meV_per_magnetic_atom": -31}, {"order": "spins opposed in all of the Fe–Fe pairs at 2.69 Å, none at 6.67 Å and all at 8.63 Å", "energy_meV_per_magnetic_atom": -24}, {"order": "spins opposed in all of the Fe–Fe pairs at 2.69 Å, all at 6.67 Å and all at 8.63 Å", "energy_meV_per_magnetic_atom": -21}, {"order": "spins opposed in all of the Fe–Fe pairs at 2.69 Å, all at 6.67 Å and none at 8.63 Å", "energy_meV_per_magnetic_atom": -19.6}, {"order": "parallel spins", "energy_meV_per_magnetic_atom": 0}]}, "structure": {"cell": {"a": 7.215, "b": 4.354, "c": 9.41, "beta": 108.59}, "sites": [["Mo", "2e", 0.0975, 0.25, 0.2358], ["Mo", "2e", 0.2966, 0.25, 0.03], ["Mo", "2e", 0.6931, 0.25, 0.6283], ["Fe", "2e", 0.9034, 0.25, 0.4336], ["Rh", "2e", 0.0972, 0.25, 0.7284], ["Rh", "2e", 0.2946, 0.25, 0.5342], ["Rh", "2e", 0.5004, 0.25, 0.3301], ["Rh", "2e", 0.5024, 0.25, 0.834], ["Rh", "2e", 0.701, 0.25, 0.1369], ["Rh", "2e", 0.8976, 0.25, 0.9319]], "relaxed_in": "r²SCAN", "starting_structure": "a calculated one from the Alexandria database"}, "ground_state": {"method": "r²SCAN", "program": "dft", "energy_above_hull_meV_per_atom": 53}, "notes_on_the_results": {"notes": ["By their coarse meshes of k-points, the list's energies can be several meV off.", "Spins are opposed in all of the Fe–Fe pairs at 2.67 Å. The spins form alternating (120) layers, 2.1 Å apart.", "This is the lowest state found from 11 collinear starts. The list's distances and energies, per Fe, are from rougher runs with fewer k-points, on the structure relaxed from parallel spins. With the two compared states relaxed and with the full k-points, this state lies 34 meV per Fe below parallel spins. The list leaves out further states, from −7.4 up."]}}